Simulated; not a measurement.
{"formula": "BaTiO3", "space_group": "P4mm", "property": "barrier to an ion's migration", "of": {"ion": "Ba", "charge": 2, "mechanism": "interstitial", "path": "the easiest"}, "method": {"name": "r²SCAN in a supercell, on paths from nudged elastic bands in the learned potential PET-MAD", "program": "The DFT code, with UPET 0.3.1 and ASE 3.30 for the paths", "known_error": "For insulators' own interstitials we have compared only four barriers with measurements, and plain r²SCAN was 0.2 to 0.4 eV too low for F in three fluorites, and 0.06 for Ag in AgBr."}, "notes": ["The barrier is the least energy, above the lowest form of one isolated interstitial, at which the hops that were found join into an endless path. The energy to make the interstitial, its binding to other defects, and zero-point motion are left out.", "The supercell has 80 atoms and repeats every 11.2 Å, with the crystal's lattice held. The interstitial is made by adding Ba²⁺, against a uniform background charge, so no polaron goes with it.", "The potential's own values, the hops' lengths and the size corrections come from structures that the learned potential PET-MAD relaxed and DFT didn't. The potential was trained on r²SCAN, and has no notion of charge.", "Each energy has its own size correction, for the strain between the defect and its periodic copies, which the potential finds in a cell of 320 atoms.", "Fixed settings of the search for hops, unless a run says otherwise: BFGS relaxes the defect's forms to 0.015 eV/Å or for 150 steps, whichever comes first. A band starts with 5 to 9 images between its ends, and has springs of 1 eV/Å² and the improved tangent. FIRE moves it to 0.3 eV/Å or for 25 steps, and then, with its top image climbing and looser limits for the others, to 0.04 eV/Å or for 80 steps. A band that passes a resting place is split there. A top image that hasn't settled is then moved on its own, by BFGS. A hop is given up if its ends relax to other places, if over 0.12 eV/Å is left on its top image, or if an atom jumps over 2.2 Å between images. In a larger cell BFGS relaxes each form and saddle to 0.01 eV/Å or for 110 steps, with a saddle kept from moving along its band. Any band still running 120 minutes into the search is stopped, and so is any relaxation at 180 minutes.", "Fixed settings of DFT's correction of a hop: it takes up to 10 quasi-Newton steps, which start from the potential's force constants and move no atom over 0.2 Å. They end once the next is predicted to change the energy by under 0.02 eV, or 0.06 after the last that is allowed, and that change is added. A saddle whose first forces reach 0.15 eV/Å (rms) is also tested by a step off it.", "The remaining notes are on the crystal's structure and ground state.", "The gap in r²SCAN is typically 20 to 30% too narrow, by our tests."], "caution": "Some of these results are doubtful; see the notes after them.", "values": {"barrier_eV": 0.44, "path_crosses_the_crystal": "along c", "hops_calculated_in_DFT": [{"between": "form A and form A", "atoms_move_by_Å": [1.46, 1.42, 1.23], "saddle_above_the_lowest_form_eV": 0.44}, {"between": "form B and form C", "length_Å": 1.26, "direction": "along a", "saddle_above_the_lowest_form_eV": 0.64}], "neighbours_of_the_ion_that_moves_farthest": {"at_the_limiting_saddle": "4 O at 2.23 to 2.53 Å and 4 Ti at 2.79 to 3.24 Å", "nearest_other_atom_there": "Ba at 2.80 Å", "nearest_O_there_had_they_not_moved": "1.52 to 2.46 Å"}, "size_correction_in_the_barrier_eV": -0.08, "by_the_learned_potential_alone": {"barrier_eV": 0.5, "energies_along_the_limiting_hop_without_size_correction_eV": [0.0, 0.2, 0.51, 0.58, 0.47, 0.19, 0.0], "limiting_hop_bows_by_Å": 0.4}}, "structure": {"cell": {"a": 3.972, "c": 4.113}, "sites": [["Ba", "1a", 0, 0, 0], ["Ti", "1b", 0.5, 0.5, 0.4819], ["O", "1b", 0.5, 0.5, 0.0391], ["O", "2c", 0.5, 0, 0.5221]], "relaxed_in": "r²SCAN", "starting_structure": "a measured one from the Crystallography Open Database"}, "ground_state": {"method": "r²SCAN", "program": "dft", "energy_above_hull_meV_per_atom": 0, "magnetic_order": "none"}, "notes_on_the_results": {"notes": ["In PET-MAD the perfect supercell is slightly unstable: relaxed from small random shifts, its atoms end up to 0.08 Å from their sites, and its energy falls by 1.3 meV per atom, or 0.11 eV in all. The hops are those of the distorted supercell, with one of each kind standing for the rest.", "As the potential relaxes it, without DFT, the interstitial can rest in several forms. Form A is a pair of Ba atoms 2.65 Å apart, in place of one on a site of Ba. Form B, which is 0.43 eV higher, is at (0.00, 0.50, 0.87), with 3 O at 2.23 to 2.34 Å, 1 more O at 2.65 Å and 3 Ti at 2.82 to 3.29 Å. Form C, which is 0.43 eV higher, is a pair of Ba atoms 2.64 Å apart, in place of one on a site of Ba.", "On the potential's interstitial and saddle, r²SCAN found forces of 0.14 eV/Å (rms). Relaxing them in r²SCAN moved atoms by up to 0.08 Å. That took 3 steps for the interstitial and 1 step for the saddle.", "Joining hops into one network in all three directions takes 1.23 eV, by a calculation that rests partly on structures which only the potential relaxed.", "In the supercell the potential has 0.58 eV for the saddle that limits its own easiest path, and on the same structures, with no atom moved, a second potential, PET-OMat, has 0.41 eV.", "The search follows a limited number of forms and hops, and can miss a lower path. Of 16 candidate hops, 11 were followed to a saddle, and 3 of those proved to be several hops in a row."]}, "run_times": {"this_property": ["The learned potential PET-MAD, relaxations and nudged elastic bands for an interstitial's hops (81 atoms, at least 11 paths, minima and saddles relaxed again with 321 atoms): 19 min on 16 vCPUs (AMD EPYC).", "The learned potential PET-MAD, finite-difference Hessian to precondition DFT's steps, 3 runs (81 atoms): 97 s to 2.4 min each on 4 vCPUs (AMD EPYC), summing to 6.1 min.", "r²SCAN single point, 8 runs (81 atoms, 1 k-point, charged cell): 29 to 59 s each on 4 vCPUs, summing to 6.4 min.", "Together these used 5.8 vCPU-hours."]}}